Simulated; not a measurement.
{"formula": "NaLiAl2Te4", "space_group": "I-42m", "property": "relaxed structure and formation energy", "method": {"name": "r²SCAN+rVV10", "program": "dft"}, "notes": ["A learned potential took the relaxation's first steps, and DFT finished it. No distortion of lower symmetry was looked for, except any that an order of spins or orbitals brings, so the crystal may be unstable against one.", "The values with spin–orbit coupling rest on a further run, with no atom moved. All the others leave it out.", "The hull is built from a list of measured and predicted phases of these elements, in the same method. Most of those were relaxed by a learned potential and then loosely by DFT, which in a few left the potential's cell as it was.", "The formation energy is relative to bcc Na, bcc Li, fcc Al and trigonal Te.", "Our list of phases has no other structure of this formula, so none was compared.", "The gap in r²SCAN+rVV10 is typically 20 to 30% too narrow, by our tests."], "structure": {"cell": {"a": 6.027, "c": 13.905}, "sites": [["Na", "2a", 0, 0, 0], ["Li", "2b", 0, 0, 0.5], ["Al", "4d", 0, 0.5, 0.25], ["Te", "8i", 0.2377, 0.2377, 0.3617]], "relaxed_in": "r²SCAN+rVV10", "before_relaxation": {"source": "a calculated one from the Alexandria database", "space_group": "I-42m", "cell": {"a": 6.102, "c": 14.083}, "sites": [["Na", "2a", 0, 0, 0], ["Li", "2b", 0, 0, 0.5], ["Al", "4d", 0, 0.5, 0.25], ["Te", "8i", 0.2365, 0.2365, 0.3611]]}}, "values": {"formation_energy_eV_per_atom": -0.76, "energy_above_hull_meV_per_atom": 59, "cohesive_energy_eV_per_atom": 3.29, "band_gap_eV": 1.76, "gap_is_direct": false, "least_direct_gap_eV": 1.85, "density_g_per_cm3": 3.91, "volume_Å3_per_atom": 31.57, "magnetic_order": "none", "formation_energy_with_spin_orbit_eV_per_atom": -0.752, "band_gap_with_spin_orbit_eV": 1.66, "least_direct_gap_with_spin_orbit_eV": 1.66, "dimensions_of_bonding": 3, "is_polar": false, "nearest_neighbours_Å": {"Al–Te": 2.64, "Li–Te": 2.79, "Na–Te": 2.95}, "neighbours": {"Na": "4 Te at 2.95 Å [NaTe₄ tetrahedron, angles 99 to 115°]", "Li": "4 Te at 2.79 Å [LiTe₄ tetrahedron, angles 93 to 118°]", "Al": "4 Te at 2.64 Å [AlTe₄ tetrahedron]", "Te": "2 Al at 2.64 Å, 1 Li at 2.79 Å and 1 Na at 2.95 Å"}, "lowest_mixture_of_other_formulas": [{"formula": "LiAlTe2", "space_group": "I-42d", "share_of_atoms": 0.5, "formation_energy_eV_per_atom": -0.826, "structure_is_from": "the Materials Project"}, {"formula": "NaAlTe2", "space_group": "I4/mcm", "share_of_atoms": 0.5, "formation_energy_eV_per_atom": -0.811, "structure_is_from": "the Materials Project"}], "energy_above_that_mixture_meV_per_atom": 59}, "notes_on_the_results": {"notes": ["Through its 4 Te, Na shares corners with 4 Li and 8 Al. Through its 4 Te, Li shares corners with 4 Na and 8 Al. Through its 4 Te, Al shares corners with 4 Na, 4 Li and 4 Al (Al–Te–Al 108°).", "No moments survive from a start with parallel spins.", "The band gap is indirect, from the zone-boundary point k = (0.5, 0.5, 0) to Γ. The least direct gap lies at the zone-boundary point k = (0.5, 0.5, 0). Here k is in the reciprocal axes of the conventional cell."], "on_the_method": {"known_error": "On compounds with a large volume per atom in our tests, it missed measured formation enthalpies by 0.06 eV per atom and volumes by 1.7% on average. Its competing phases and elements may have used any of our builds. Put on one zero, their energies agreed within 0.13 meV per atom in nine of ten, but about one magnetic run in fifty ended in another state."}}, "run_times": {"relaxation_and_ground_state": ["The learned potential PET-MAD, first guess at the structure, which DFT may not use (8 atoms): 18 s on 4 vCPUs (AMD EPYC).", "r²SCAN+rVV10 single point, 3 runs (8 atoms): from 9 s (32 k-points) to 18 s (32 k-points, spin-polarised) on 4 vCPUs (Intel Xeon), summing to 42 s.", "r²SCAN+rVV10 relaxation (8 atoms, 32 k-points, 4 steps): 16 s on 4 vCPUs (Intel Xeon).", "r²SCAN+rVV10 single point with band energies, 4 runs (8 atoms, 36 k-points): from 12 s (bands at 5 k-points) to 25 s (bands at 40 k-points) on 4 vCPUs (Intel Xeon), summing to 70 s.", "r²SCAN+rVV10+SOC single point with band energies (8 atoms, 32 k-points, bands at 9 k-points): 13 s on 16 vCPUs (Intel Xeon).", "Together these used 13 vCPU-minutes."]}}